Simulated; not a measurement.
{"formula": "Y(CN2)F", "space_group": "P2_1/m", "property": "point defect", "of": {"defect": "interstitial N"}, "method": {"name": "r²SCAN supercell at one k-point, searched from several starting structures in PBEsol, corrected for its size, and set against HSE06's band edges", "program": "VASP 6.6.1, with our DFT code for the band edges and the permittivity, and pydefect 0.10.1 for the correction"}, "notes": ["Charges from +3 to −3 were calculated, in a supercell of 80 atoms whose images lie 10.5 Å apart. There, at one mean-value k-point, away from Γ, VASP relaxed 32 defect structures with PBEsol, and then, with r²SCAN, the best at each charge that the defect held. A relaxation stops, often at its first step in the second functional, once it is predicted to gain under 4 meV more in the first or 8 meV in the second, and that gain is counted. One that runs out of steps may have up to 50 meV left. The size correction (after Kumagai and Oba) uses a static permittivity of 8.2 to 13.9 by axis.", "Each charge's spin was chosen at a k-point that splits degenerate levels, and in PBEsol unless another came close there, so a higher one may be the true one. Only its likeliest places were calculated, so a lower one may have been missed. Only the nearest neighbours are listed, so longer bonds may be left out.", "The remaining notes are on the crystal's structure and ground state.", "The gap in r²SCAN is typically 20 to 30% too narrow, by our tests."], "caution": "Some of these results are doubtful; see the notes after them.", "structure": {"cell": {"a": 5.421, "b": 3.504, "c": 6.452, "beta": 97.38}, "sites": [["Y", "2e", 0.1443, 0.25, 0.2687], ["C", "2e", 0.3517, 0.25, 0.8318], ["N", "2e", 0.1381, 0.25, 0.8803], ["N", "2e", 0.5595, 0.25, 0.7831], ["F", "2e", 0.8346, 0.25, 0.4867]], "relaxed_in": "r²SCAN", "starting_structure": "a calculated one from the Alexandria database"}, "values": {"stable_charges": null, "transition_levels": null, "formation_energy_with_fermi_level_at_valence_band_top_eV": null, "formation_energy_with_fermi_level_in_mid_gap_eV": null}, "ground_state": {"method": "r²SCAN", "program": "our DFT code", "energy_above_hull_meV_per_atom": 12, "magnetic_order": "none"}, "notes_on_the_results": {"notes": ["The band edges are HSE06's, by our DFT code, 4.6 eV apart. Aligned by the mean electrostatic potential, HSE06's valence-band top lies 0.49 eV below r²SCAN's, and its conduction-band bottom 0.32 eV above r²SCAN's, whose gap is 3.75 eV with the supercell's settings. Unless it is said below, a deep level stays put while those edges move, so its depth changes by that edge's shift.", "The defect's levels aren't settled, since at a charge of −3 the whole cell rearranged. Started from the same rearrangement, the perfect supercell gains nothing that matters in PBEsol, so the rearrangement is the defect's own, and reaches too far for this cell.", "The study goes on without counting those runs of the defect, so none of the numbers below is settled. As the Fermi level rises through the gap, the defect's charge goes from +3 to +2, then 0, then −1, then −3. (+3/+2) lies 0.08 eV above the valence-band top and 4.47 eV below the conduction-band bottom. (+2/0) lies 1.10 eV above the valence-band top and 3.45 eV below the conduction-band bottom. It takes more than one electron at once (negative U), and there the charge +1 lies 0.29 eV higher. (0/−1) lies 1.75 eV above the valence-band top and 2.81 eV below the conduction-band bottom. (−1/−3) lies 4.03 eV above the valence-band top and 0.52 eV below the conduction-band bottom. It takes more than one electron at once (negative U), and there the charge −2 lies 0.44 eV higher with its hole self-trapped (and its self-interaction taken out).", "At a charge of −3, it has 1 C at 1.32 Å. At a charge of −1, it has 1 C at 1.35 Å and 1 N at 1.64 Å. At a charge of 0, with one unpaired electron and 83% of the atoms' spin on two N, it has 1 C at 1.37 Å and 1 N at 1.44 Å. At a charge of +2, with one unpaired electron and 63% of the atoms' spin on one N, it has 2 N at 1.39 Å, and one Y atom has moved 1.2 Å away from it. At a charge of +3, it has 2 N at 1.31 to 1.35 Å, and one Y atom has moved 1.2 Å away from it.", "Formation energy, not settled: 4.09 eV with the Fermi level in mid-gap (2.33 eV at the valence-band top and 0.76 eV at the conduction-band bottom), with a chemical potential, counted from the element at 0 K, of −0.61 eV for N, in equilibrium with elemental C, solid Y₂(CN₂)₃ (structure by analogy) and solid YN from the Materials Project. By these energies the crystal can't form from F₂ and N₂ at 1000 K and 1 bar (−1.09 eV for F and −1.03 eV for N), so, of the growths that its competing phases allow, the one that needs the least of those gases is taken, whether or not it is the best. These energies put the crystal 12 meV per atom above its competing phases of other formulas, which is within the functional's error, so it is taken as level with them, which narrows the chemical potentials' range or fixes them.", "At a charge of 0 the defect can capture an electron from the conduction-band bottom, which frees 2.81 eV. Its luminescence isn't settled, since its levels aren't, so these numbers are only for information. The atoms then move, by 3.1 amu^½ Å in mass-weighted distance, and give 1.40 eV to phonons, so the emission peaks at 1.41 eV. Of that relaxation, 0.34 eV is the correction for the cell's size, mostly for the ions' polarisation beyond it. The motion and its forces are only those within the cell. By the forces that set off that motion, the phonons' mean energy is 88 meV, and so the Huang–Rhys factor is 16. That makes the band 0.83 eV wide at half its height in the cold, and 0.86 eV at 300 K. The two states' parabolas cross 0.35 eV up, which is the classical barrier to capture without light. Any error in HSE06's gap passes into these energies.", "At a charge of −3 at least one starting structure didn't settle, or rearranged the whole cell, and is left out. That near the valence-band top, and at so high a charge, (+3/+2) may not lie in the gap at all, given the error of the correction for the cell's size. The search stops at a charge of +3, though the defect has more electrons to lose. So a level may be missing, and the formation energy too high where the Fermi level is low.", "These further numbers aren't settled. Another state at a charge of −3 isn't counted, since the whole cell rearranged. If it is counted, then by r²SCAN's own states, at +3, +2, +1, 0, −1, −2 and −3, without the trapped one, (−1/−3) lies 0.87 eV below the conduction-band bottom."], "on_the_method": {"known_error": "This sort of defect wasn't checked systematically, but donors' levels deeper than 0.1 eV were 0.4 eV from measured ones on average, and anion vacancies' 0.6 eV; formation energies were 0.5 eV off for Schottky and Frenkel pairs, nearly all in halides, and a like calculation of neutral oxygen vacancies was 0.8 eV off."}}, "run_times": {"this_property": ["Our DFT code, r²SCAN single point (10 atoms, 80 k-points): 6 s on 4 vCPUs (Intel Xeon).", "Our DFT code, HSE06 single point with band energies (10 atoms, 48 k-points, bands at 1 k-point): 19 s on 16 vCPUs (AMD EPYC).", "Our DFT code, r²SCAN single point with band energies (10 atoms, 160 k-points, bands at 4 k-points): 9 s on 4 vCPUs (Intel Xeon).", "Our DFT code, r²SCAN DFPT Γ-point phonons, permittivity and Born charges with their ground state (10 atoms, 80 k-points, further k-points of its own for the field's response): 14 s on 16 vCPUs (AMD EPYC).", "pydefect, finite-size charge corrections, 51 runs: 1 to 6 s each on 4 vCPUs, summing to 2.0 min.", "Its runs, timed or not, include those on the perfect crystal, and any on an element, but not those behind its hull of competing phases."]}}